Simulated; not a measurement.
{"formula": "Cu4TiTe4", "space_group": "I-42m", "property": "surface energy and band edges", "of": {"face": "(1 0 1)", "termination": "half a plane of Cu, with Te at 0.63 Å beneath it as cut"}, "method": {"name": "r²SCAN on a slab, with HSE06 for the band edges that are marked so", "program": "dft", "known_error": "In our tests on ten faces, ionisation energies were on average 0.4 eV off in HSE06 and 0.8 in r²SCAN, and up to 1.1 and 1.7 too low (MgO), and seven faces' affinities 0.3 and 0.4 eV off on average, and up to 0.9 and 1.2; the surface energy is untested."}, "notes": ["The cut leaves half of one plane on each side, and a face that ends in a whole plane can have very different values.", "The slab is bare and stoichiometric. A learned potential (PET-OMat) chose its cut and starting positions, from which r²SCAN relaxed it, with its middle held. A reconstruction may have been missed.", "The values leave out spin–orbit coupling.", "The remaining notes are on the crystal's structure and ground state.", "r²SCAN puts Cu's and Ag's filled d levels too high, so such a compound's gap is typically 0.6 to 1.1 eV too narrow, and can close."], "caution": "Some of these results are doubtful; see the notes after them.", "values": {"surface_energy_J_per_m2": 0.45, "ionisation_energy_eV": 4.77, "electron_affinity_eV": 3.7, "ionisation_energy_hse06_eV": 5.1, "electron_affinity_hse06_eV": 3.53, "gap_at_face_eV": 1.08, "tensile_surface_stress_averaged_over_directions_N_per_m": -0.4, "outer_atoms_move_out_from_slab_middle_A": {"Cu": -0.38}}, "structure": {"cell": {"a": 5.959, "c": 12.052}, "sites": [["Cu", "4c", 0, 0.5, 0], ["Cu", "4e", 0, 0, 0.2367], ["Ti", "2a", 0, 0, 0], ["Te", "8i", 0.2426, 0.2426, 0.3745]], "relaxed_in": "r²SCAN", "starting_structure": "a calculated one, made by putting other elements into a structure from the Materials Project or the Crystallography Open Database and relaxing it with the learned potential PET-OMat", "slab": {"atoms": 72, "thickness_A": 21.4, "surface_cell": {"a": 5.96, "b": 13.44, "gamma": 90.0}}}, "ground_state": {"method": "r²SCAN", "program": "dft", "energy_above_hull_meV_per_atom": 0, "magnetic_order": "none"}, "notes_on_the_results": {"notes": ["The cut breaks 10.0 Cu–Te (2.59 to 2.63 Å) bonds per nm², besides 2.5 Cu–Ti (2.98 Å) contacts, for the two new faces together.", "Another cut of this face gives 0.45 J/m², as the mean of its two sides.", "Another cut of this face, which the learned potential puts about as low or lower, wasn't calculated to the end or failed a check."]}, "run_times": {"this_property": ["The learned potential PET-OMat, first guess at the structure, which DFT may not use (9 atoms): 16 s on 4 vCPUs (Intel Xeon).", "The learned potential PET-OMat, screening and relaxations of candidate slabs, 3 runs (at most 128 atoms): from 33 s (1 face) to 6.0 min (12 faces) on 16 vCPUs (AMD EPYC), summing to 7.4 min.", "r²SCAN relaxation in a fixed cell, 3 runs (cell with vacuum): from 26 s (27 atoms, 9 k-points, 4 steps) to 6.9 min (54 atoms, 6 k-points, 5 steps) on 4 vCPUs (Intel Xeon), summing to 9.2 min.", "r²SCAN relaxation in a fixed cell, 5 runs (cell with vacuum): from 16 s (36 atoms, 9 k-points, 2 steps) to 1.7 min (72 atoms, 6 k-points, 4 steps) on 16 vCPUs, summing to 5.1 min.", "r²SCAN single point, 14 runs: from 5 s (9 atoms, 4×4×4 k-mesh) to 13 min (9 atoms, 1,040 k-points) on 4 vCPUs, summing to 28 min.", "r²SCAN single point, 9 runs (cell with vacuum): from 19 s (54 atoms, 3 k-points) to 2.5 min (36 atoms, 80 k-points) on 16 vCPUs (AMD EPYC), summing to 8.9 min.", "r²SCAN single point with band energies, 4 runs (cell with vacuum): from 33 s (36 atoms, 16 k-points, bands at 17 k-points) to 4.0 min (72 atoms, 6 k-points, bands at 17 k-points) on 16 vCPUs (AMD EPYC), summing to 10 min.", "r²SCAN single point with band energies, 2 runs (9 atoms, bands at 1 k-point): 9 s (75 k-points) and 13 s (32 k-points) on 4 vCPUs (Intel Xeon).", "HSE06 single point with band energies (9 atoms, 75 k-points, bands at 8 k-points): 34 s on 16 vCPUs (AMD EPYC).", "HSE06 single point, 4 runs (cell with vacuum): from 65 s (27 atoms, 9 k-points) to 3.7 min (54 atoms, 4 k-points) on 16 vCPUs (AMD EPYC), summing to 8.4 min.", "Together these used 13 vCPU-hours.", "These runs were for 5 cuts of its faces together."]}}